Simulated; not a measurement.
{"material": "amorphous Zr₀.₉Al₀.₁O₁.₉₅ on 3C-SiC", "family": "amorphous insulators on silicon, germanium and other cubic channels", "design": {"channel": "3C-SiC", "host": "Zr", "guest": "Al", "share": 0.1, "nitrogen": 0}, "what": "one cell of amorphous Zr₀.₉Al₀.₁O₁.₉₅", "formula": "Al4Zr31O68", "method": "Quenched from the melt with the learned potential PET-MAD, which also gave the vibrations, and relaxed with its cell in r²SCAN (our DFT code). The gap with vibrations is from one snapshot, so its difference from the gap at rest is noisy. A gap is at Γ. It passes over one filled level for every 20 anions, and up to as many empty ones that are spread over fewer than ten atoms. The optical permittivity is from r²SCAN in VASP.", "check_against_measurements": {"summary": "This method failed its check, against internal photoemission from one group on 12 channels and photoemission from seven groups on silicon. Between channels, a change in the insulator's conduction edge over the channel's valence edge was 0.68 eV off (root mean square), where 0.5 was allowed and predicting no change gives 0.70. A change of insulator was 0.69 eV off for electrons, against 0.64, and 0.87 for holes, against 0.92. Without silica, both were about twice as far off as predicting no change. Against internal photoemission, the conduction edges of insulators other than silica lay 0.5 eV too low on silicon, on average, and 0.5 eV too high on germanium. Barriers for holes were 0.7 eV too high on average, and Al₂O₃'s and HfO₂'s on silicon 0.9 to 2.3 eV too high. Nine of the alloy channels weren't compared, SiGe among them. The channel's gap, which the barrier for electrons subtracts, is unchecked, as are the density, the permittivity and the bonds.", "properties": {}}, "caveats": ["By our own rule, a cell is partly crystallised if its cations' strongest Bragg peak is over half a perfect crystal's. Glassy ones have 0.15 to 0.4 of it, and some lie between.", "The hybrid's gaps of these glasses can miss those of real films by about 2 eV either way. Silica's is 9.9 eV against a measured 8.9 (Afanas'ev and Stesmans, 2000)."], "quench_ps": 13.8, "partly_crystallised": false, "density_g_cm3": 5.071, "optical_permittivity_zz": 4.3, "gap_ev": {"r2scan": 4.213, "hse06": 5.314, "dielectric_dependent_pbe0": 5.915, "dielectric_dependent_pbe0_with_vibrations": 5.648}, "cations": {"Al": {"anions_around": 5.0, "median_bond_angstrom": 1.835}, "Zr": {"anions_around": 6.581, "median_bond_angstrom": 2.148}}, "largest_force_left_ev_angstrom": 0.013, "structure_from_learned_potential": {"lattice_angstrom": [[11.041, 0.0, 0.0], [0.0, 11.041, 0.0], [0.0, 0.0, 11.041]], "sites_fractional": [["O", 0.909, 0.0751, 0.8087], ["O", 0.3718, 0.3865, 0.4482], ["O", 0.6094, 0.5421, 0.5081], ["Zr", 0.6929, 0.1707, 0.3658], ["O", 0.8043, 0.5212, 0.6813], ["O", 0.5491, 0.7881, 0.4238], ["Zr", 0.8979, 0.7529, 0.0267], ["O", 0.5296, 0.0702, 0.3783], ["O", 0.1824, 0.8489, 0.6565], ["Zr", 0.2247, 0.5123, 0.3841], ["O", 0.2468, 0.7065, 0.3153], ["O", 0.9724, 0.5691, 0.9942], ["O", 0.6415, 0.2015, 0.9551], ["Al", 0.3854, 0.0118, 0.33], ["O", 0.7589, 0.6706, 0.9287], ["Zr", 0.4562, 0.2282, 0.0252], ["O", 0.692, 0.4583, 0.0219], ["Zr", 0.4345, 0.6975, 0.3045], ["O", 0.0588, 0.535, 0.2844], ["Zr", 0.202, 0.8702, 0.8762], ["Zr", 0.637, 0.623, 0.0798], ["O", 0.2264, 0.8124, 0.0578], ["Zr", 0.0868, 0.4353, 0.101], ["O", 0.0889, 0.0059, 0.13], ["O", 0.1711, 0.3027, 0.8031], ["Zr", 0.5353, 0.7897, 0.8103], ["O", 0.5033, 0.2912, 0.1868], ["O", 0.9976, 0.1765, 0.2746], ["O", 0.9796, 0.2718, 0.6904], ["O", 0.4948, 0.7455, 0.1333], ["Zr", 0.9747, 0.3474, 0.3505], ["O", 0.2818, 0.4893, 0.7041], ["Zr", 0.2833, 0.17, 0.7655], ["O", 0.4275, 0.8714, 0.6865], ["Zr", 0.1679, 0.9789, 0.5294], ["O", 0.0147, 0.7917, 0.3958], ["O", 0.2425, 0.1342, 0.5878], ["Zr", 0.0065, 0.2168, 0.8771], ["Al", 0.3838, 0.8431, 0.0731], ["O", 0.1609, 0.9849, 0.3493], ["Al", 0.6505, 0.6993, 0.514], ["Zr", 0.4547, 0.4718, 0.6105], ["Zr", 0.7665, 0.3045, 0.0959], ["Zr", 0.5258, 0.4147, 0.3102], ["O", 0.8808, 0.348, 0.9127], ["Zr", 0.8496, 0.1357, 0.6392], ["O", 0.32, 0.1309, 0.0847], ["O", 0.5087, 0.1094, 0.6124], ["Zr", 0.1057, 0.4193, 0.66], ["Zr", 0.3638, 0.5369, 0.8781], ["Zr", 0.9133, 0.0465, 0.1658], ["Zr", 0.274, 0.6876, 0.6326], ["O", 0.0087, 0.7485, 0.1713], ["O", 0.7945, 0.7265, 0.452], ["O", 0.7089, 0.346, 0.2773], ["O", 0.3904, 0.8725, 0.9173], ["O", 0.401, 0.292, 0.6626], ["O", 0.4451, 0.6321, 0.7159], ["O", 0.3631, 0.9024, 0.2223], ["O", 0.0234, 0.5332, 0.7767], ["O", 0.8778, 0.1593, 0.0218], ["O", 0.7366, 0.2777, 0.6633], ["O", 0.1683, 0.0484, 0.8403], ["O", 0.3587, 0.948, 0.4751], ["O", 0.3711, 0.5225, 0.2641], ["O", 0.8702, 0.492, 0.4201], ["Zr", 0.7504, 0.4201, 0.5464], ["O", 0.6429, 0.7968, 0.6429], ["O", 0.5057, 0.6384, 0.9346], ["O", 0.3725, 0.6169, 0.4889], ["O", 0.6372, 0.9005, 0.9081], ["O", 0.8435, 0.2529, 0.4618], ["O", 0.2361, 0.6865, 0.8222], ["O", 0.3155, 0.157, 0.3328], ["O", 0.438, 0.1444, 0.8534], ["O", 0.8489, 0.9265, 0.0301], ["O", 0.7396, 0.0304, 0.507], ["O", 0.5803, 0.2998, 0.4633], ["O", 0.7369, 0.1363, 0.1946], ["O", 0.5895, 0.577, 0.2557], ["O", 0.1694, 0.3501, 0.2467], ["Zr", 0.9143, 0.6531, 0.3173], ["Zr", 0.8367, 0.5123, 0.8584], ["O", 0.1463, 0.5858, 0.5478], ["O", 0.2031, 0.5308, 0.984], ["O", 0.1046, 0.2654, 0.0377], ["O", 0.4042, 0.3783, 0.9477], ["Zr", 0.7483, 0.0435, 0.9139], ["O", 0.04, 0.7767, 0.9015], ["Zr", 0.4032, 0.2046, 0.4917], ["Zr", 0.534, 0.9363, 0.555], ["Zr", 0.8713, 0.8966, 0.458], ["Al", 0.097, 0.6203, 0.8932], ["O", 0.695, 0.0758, 0.7431], ["O", 0.8421, 0.9439, 0.2959], ["O", 0.9198, 0.3842, 0.1668], ["O", 0.1076, 0.3707, 0.4782], ["Zr", 0.1793, 0.1629, 0.1973], ["O", 0.9833, 0.0115, 0.5563], ["O", 0.7933, 0.6777, 0.1714], ["Zr", 0.1514, 0.8408, 0.2344], ["Zr", 0.5744, 0.2284, 0.7469], ["O", 0.5734, 0.4167, 0.7345]]}, "structure_after_r2scan": {"lattice_angstrom": [[10.955, -0.216, 0.095], [-0.216, 10.994, 0.111], [0.095, 0.111, 10.947]], "sites_fractional": [["O", 0.9043, 0.0554, 0.8154], ["O", 0.3521, 0.3848, 0.4482], ["O", 0.6203, 0.5504, 0.5144], ["Zr", 0.6812, 0.1571, 0.3877], ["O", 0.8636, 0.493, 0.68], ["O", 0.5553, 0.7831, 0.4196], ["Zr", 0.9072, 0.7651, 0.0384], ["O", 0.5519, 0.0316, 0.3541], ["O", 0.1903, 0.8636, 0.6649], ["Zr", 0.2035, 0.5201, 0.3925], ["O", 0.2306, 0.7005, 0.3196], ["O", 0.9843, 0.5834, 0.0178], ["O", 0.6427, 0.1924, 0.9415], ["Al", 0.3948, 0.0209, 0.3028], ["O", 0.7866, 0.6799, 0.9216], ["Zr", 0.4612, 0.2061, 0.0255], ["O", 0.7118, 0.464, 0.9943], ["Zr", 0.4272, 0.6923, 0.2986], ["O", 0.041, 0.5358, 0.2913], ["Zr", 0.2208, 0.8881, 0.8764], ["Zr", 0.6271, 0.6204, 0.072], ["O", 0.2415, 0.8474, 0.065], ["Zr", 0.0675, 0.4253, 0.0951], ["O", 0.0854, 0.0189, 0.138], ["O", 0.1594, 0.326, 0.8225], ["Zr", 0.531, 0.7793, 0.8043], ["O", 0.3372, 0.2926, 0.1257], ["O", 0.0096, 0.1685, 0.3031], ["O", 0.9838, 0.2582, 0.7061], ["O", 0.5058, 0.7548, 0.1267], ["Zr", 0.9629, 0.3416, 0.3587], ["O", 0.2744, 0.4883, 0.6953], ["Zr", 0.2831, 0.2076, 0.7769], ["O", 0.4267, 0.8513, 0.6664], ["Zr", 0.1677, 0.9814, 0.5278], ["O", 0.0631, 0.8615, 0.4214], ["O", 0.2339, 0.1469, 0.6024], ["Zr", 0.0119, 0.1999, 0.8847], ["Al", 0.4061, 0.8777, 0.0818], ["O", 0.2153, 0.0182, 0.3232], ["Al", 0.6598, 0.7041, 0.5113], ["Zr", 0.4535, 0.476, 0.5896], ["Zr", 0.7602, 0.3041, 0.074], ["Zr", 0.4466, 0.3744, 0.2637], ["O", 0.9252, 0.3642, 0.9403], ["Zr", 0.8478, 0.1263, 0.6497], ["O", 0.4204, 0.0433, 0.119], ["O", 0.5446, 0.1254, 0.582], ["Zr", 0.0805, 0.4338, 0.6747], ["Zr", 0.3569, 0.5172, 0.8726], ["Zr", 0.9135, 0.0615, 0.1739], ["Zr", 0.2778, 0.6924, 0.6386], ["O", 0.9983, 0.7644, 0.2027], ["O", 0.8135, 0.7273, 0.4518], ["O", 0.5755, 0.2985, 0.1433], ["O", 0.4042, 0.8743, 0.9126], ["O", 0.4123, 0.2908, 0.6593], ["O", 0.4485, 0.6189, 0.7137], ["O", 0.3708, 0.8674, 0.256], ["O", 0.0397, 0.5617, 0.7971], ["O", 0.8623, 0.1565, 0.0169], ["O", 0.7513, 0.2709, 0.6994], ["O", 0.1687, 0.071, 0.8579], ["O", 0.3664, 0.9952, 0.4808], ["O", 0.3392, 0.5222, 0.2558], ["O", 0.834, 0.4766, 0.4052], ["Zr", 0.7465, 0.4143, 0.5709], ["O", 0.65, 0.7968, 0.641], ["O", 0.5039, 0.6193, 0.9293], ["O", 0.3708, 0.62, 0.4851], ["O", 0.6434, 0.8715, 0.9128], ["O", 0.8279, 0.2528, 0.4815], ["O", 0.2513, 0.6951, 0.8303], ["O", 0.3629, 0.1868, 0.3176], ["O", 0.4281, 0.1257, 0.8509], ["O", 0.842, 0.9291, 0.0494], ["O", 0.7437, 0.0166, 0.5143], ["O", 0.5688, 0.2988, 0.4119], ["O", 0.7684, 0.1836, 0.23], ["O", 0.5595, 0.5395, 0.2236], ["O", 0.144, 0.3547, 0.2603], ["Zr", 0.8885, 0.6297, 0.3081], ["Zr", 0.8587, 0.5225, 0.8689], ["O", 0.1375, 0.603, 0.5554], ["O", 0.2087, 0.5259, 0.9929], ["O", 0.0995, 0.2487, 0.0539], ["O", 0.4129, 0.3477, 0.8932], ["Zr", 0.7416, 0.0258, 0.9143], ["O", 0.0598, 0.7917, 0.9221], ["Zr", 0.3946, 0.1942, 0.5009], ["Zr", 0.5434, 0.9343, 0.5409], ["Zr", 0.8878, 0.9037, 0.4578], ["Al", 0.115, 0.6368, 0.9161], ["O", 0.6823, 0.0569, 0.7442], ["O", 0.8383, 0.9507, 0.2997], ["O", 0.8992, 0.3837, 0.1788], ["O", 0.0801, 0.3856, 0.4934], ["Zr", 0.1831, 0.1772, 0.2119], ["O", 0.9871, 0.0271, 0.5643], ["O", 0.7834, 0.6678, 0.1673], ["Zr", 0.1633, 0.8534, 0.2412], ["Zr", 0.5767, 0.2213, 0.7488], ["O", 0.5951, 0.4097, 0.6924]]}, "run_times": ["r²SCAN and HSE06 on the channel's crystal in our DFT code (8 atoms): 9 s on 16 vCPUs (AMD EPYC).", "melt, quench and vibrations of the glass with PET-MAD, 6 runs (103 atoms): 2,084 to 2,220 s each on 4 vCPUs (AMD EPYC).", "r²SCAN relaxation of the glass in our DFT code, 6 runs (103 atoms): 127 to 911 s each on 16 vCPUs (AMD EPYC, Intel Xeon).", "levels of the glass in our DFT code, once with HSE06 and twice with dielectric-dependent PBE0, 6 runs (103 atoms): 203 to 425 s each on 16 vCPUs (AMD EPYC, Intel Xeon).", "melt and quench of the insulator on the channel with PET-MAD, 10 runs (221 atoms): 503 to 1,249 s each on 16 vCPUs (AMD EPYC, Intel Xeon).", "r²SCAN relaxation of the stack in our DFT code, 10 runs (221 atoms): 75 to 328 s each on 16 vCPUs (AMD EPYC, Intel Xeon)."]}